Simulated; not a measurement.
{"film": "amorphous SnO₂", "defect": "an oxygen vacancy", "series": "Oxygen vacancies in amorphous SnO₂, from site to site", "method": "Plane-wave PAW DFT in our DFT code, at the one k-point (¼, ¼, ¼) and at the film's own fixed lattice. r²SCAN found the structures, with the middle of a smooth cutoff at 330 eV in the searches and then at 540 eV. HSE06, DD-PBE0 and HISS are single points at those structures, at 510 eV. DD-PBE0 has 1/ε∞ = 0.259 of exact exchange, by the film's calculated ε∞, and HISS is a double range-separated hybrid. An even number of electrons was relaxed without spin, and then tested for a lower magnetic state in r²SCAN, but in the hybrids only at saddles with a narrow gap. \"HSE06, relaxed\" is no single point, but has each structure converged again in HSE06. At each charge DFT relaxed starting structures about the site, and for a full shell that stayed there a learned potential proposed more. The lowest form at the site was taken, which needn't be the lowest in the cell. Where hops were searched, it then settled, step by step, into any lower minimum that it reaches with its electrons kept, either over less than 0.2 eV or, if that minimum is no hop away, by a way no higher than its lowest hop. Values are for the settled form unless they say otherwise. A vacancy lies at that O site of the perfect film which is left over when all O are matched to those by the least movement, so it can move while trapped electrons stay on some of the same metals. An ionised one often settles at another site, and its main level then includes that move. Annealing, which wasn't done, would let an ionised one find lower sites and the glass close up further about it, and so raise its levels. Where no other start held two electrons, some moved metals or an O by 1 to 3 Å to make room for them, and how fast such a form arises is unknown. A formation energy has the Fermi level at the conduction edge, counts O from ½O₂ and H from ½H₂ at rest, and has Kumagai and Oba's correction for a charge's images. A level (q/q′) is the Fermi level at which those charges tie. Levels are counted from the same method's conduction edge in the perfect cell, with its atoms at rest, so a negative one is in the gap and a positive one in the band. That edge is at Γ, from a 2×2×2 mesh. Electrons that spread over more than a quarter of the atoms are the band's, and give no value. Atoms' shares and charges, lengths and harmonic wavenumbers are r²SCAN's. A free energy adds the ideal gas and three modes for each atom that comes or goes, and no other change in the film's vibrations or edges. To see whether the glass itself had relaxed, each full shell's form was undone, with any missing O put back in the best of up to 25 holes. A form one hop away wasn't, and may include such a gain. It's the end of one of the lowest few hops, and others may end lower. A metal counts as bonded to O and to H within 2.6 and 2.35 Å for Sn. A bond to O is broken or made if it passes that by 0.15 Å on both sides. Coordinates are in Å from the O, the vacant site, the H or the middle of two H.", "film's_making": "The film is modelled by 6 cubic and periodic cells of 156 atoms, with no surface and no hydrogen of their own. They're fully oxidised (Sn at +4), so no cation dopes them, and they have no carriers. A learned potential cooled each from a melt, at 30 K/ps from 1,900 to 700 K, at no pressure. r²SCAN relaxed the cells to zero pressure, though a cube keeps a shear stress, mostly of 1 to 2 GPa, and aged them: it put a vacancy (neutral, and +2) or a proton at each O, or a hydride beside each metal atom, relaxed, undid that and relaxed again, and kept forms that were over 0.04 eV lower with no O–O or metal–metal bond. A wider search can still find lower ones. A sputtered or ALD film isn't made so, and its structure may differ.", "known_errors": "A random sample of defects was repeated, across some tens of amorphous oxides of In or Sn with various other cations. At the same structures, 34 r²SCAN levels differed in VASP by 0.03 eV, and 70 formation energies by 0.05 (root mean squares; 2 and 4% of the gap). From each method's conduction edge, 136 levels lay on average 0.53 eV higher in r²SCAN than in the RPA with G₀W₀'s edge, and 0.38 higher in HSE06 (20 and 14% of G₀W₀'s gap). DD-PBE0's and HISS's differed from the RPA's by 2 and 4% of it (root mean squares), though their gaps are 19 and 23% wider. None of those was a one-electron level, or that of a hydroxyl's own search. The following tests are of the same methods in amorphous In–Ga–Zn oxides, and not in this film. At 34 sites r²SCAN's search was repeated with twice the effort and another seed. Of their 60 forms, 49 kept their energy within 0.05 eV. Seven came out lower, by up to 0.4 eV (about 30% of r²SCAN's gap), and four higher, by up to 0.75. Forms in five compositions were relaxed again in cells eight times as large, in r²SCAN at the lower cutoff and with no new search. Some bare vacancies then gave their electrons to the band, and fell by 0.4 to 1.5 eV (30% of r²SCAN's gap or more), so the small cell can hold forms that a film wouldn't. They were all three neutral ones whose filled level lay within 0.3 eV of the conduction edge, three of 13 from there to 0.7, and seven of nine at +1 within 0.6, but none of 13 deeper forms. With electrons kept at the defect, 39 levels moved by 0.05 eV (root mean square; 4% of that gap), and 81 formation energies by 0.06, but 20 others, in which more than five atoms move over 0.5 Å, by 0.18 (15%). Where the ionised vacancy barely stays at its site, how far it settles depends on the search. ", "lab_check": "Nothing that this method gives for defects in this film has been checked against measurements. Against six measured amorphous oxides with Sn or Mg, HSE06's gaps were on average 31% too narrow, and HISS's and DD-PBE0's 12 and 15% off (root mean squares). What follows is of the same method in oxides of In, Ga and Zn alone. We found no measured thermodynamic level or formation energy of this defect in an amorphous film, so those and their trends with composition are unchecked. In crystalline ZnO, each method makes the vacancy deep, with no stable +1 charge, as is observed. Its filled level's depth there was 32% (1.0 eV) less than its absorption peak's energy in HSE06, which misses our bar of 0.8 eV, and 9 to 11% less in DD-PBE0 and HISS. With no bar set, 53 neutral vacancies' filled levels in amorphous InGaZnO₄ were compared with the mean optical depths of states in two sorts of transistor, which were put down to vacancies only by comparison with DFT. On average HSE06's were 17 and 31% too shallow, DD-PBE0's 36 and 13% too deep, and HISS's within 15%. HSE06's gap of amorphous InGaZnO₄ is 21% under measured ones, and DD-PBE0's and HISS's are 8 to 9% over.", "cell": {"atoms": "Sn52 O104", "side_Å": 12.63, "film's_density_g/cm³": 6.41}, "site": "cell 2, site 153 (Sn3), an O that was chosen at random, apart from its cell's others", "that_O_in_the_perfect_film": {"its_metals_(and_how_many_O_each_has)": "Sn at 2.00 Å (6 O), Sn at 2.06 Å (6 O), Sn at 2.19 Å (6 O)", "Bader_charge_e": -1.3, "electron's_potential_energy_over_the_mean_at_O_eV": 0.13, "atoms_within_3.5_Å_xyz": "O 0.00 0.00 0.00; Sn -0.75 1.21 -1.41; Sn 0.99 -0.28 1.79; Sn -1.18 -1.84 -0.14; O -0.12 -2.02 1.51; O -2.02 -0.54 -1.42; O -0.58 0.72 2.60; O 0.14 -0.02 -2.81; O 0.41 2.75 -0.59; O 0.52 -2.57 -1.21; O 2.47 -1.37 0.88; O 2.53 1.13 1.75; O 3.13 0.77 -1.13; Sn 1.39 -1.59 -2.78"}, "cell's_gap_eV": {"r²SCAN": 0.89, "HSE06": 1.85, "DD-PBE0": 2.64, "HISS": 2.8, "HSE06, relaxed": 1.91}, "calculated_static_permittivity_in_the_correction": 13.4, "charges": [{"charge": "+2", "starting_structures": "26", "has_settled_at_another_O_site": {"its_metals_(and_how_many_O_each_has)": "Sn at 2.10 Å (6 O), Sn at 2.11 Å (5 O), Sn at 2.21 Å (5 O)", "Bader_charge_e": -1.29, "electron's_potential_energy_over_the_mean_at_O_eV": -0.56}, "from_the_chosen_site_Å": 2.85, "film's_change": {"furthest_move": "Sn by 1.79 Å", "move_over_0.5_Å": "3 Sn and 10 O", "bonds_broken": "5 Sn–O", "bonds_made": "7 Sn–O"}, "atoms_within_3.5_Å_xyz": "O 0.02 -1.56 0.54; Sn -1.16 -1.61 -0.94; O -0.85 -0.08 -2.31; O 0.41 1.13 2.55; O 1.30 2.04 -1.49; O -2.06 0.60 2.02; Sn -0.47 1.94 -2.26; Sn -1.03 2.32 1.67; O -2.94 -0.65 -0.87; O -0.91 3.04 -0.17; O 3.26 0.55 0.51; Sn 0.47 -2.73 2.08", "formation_energy_eV": {"r²SCAN": 1.33, "HSE06": 1.24, "DD-PBE0": 1.93, "HISS": 2.1, "HSE06, relaxed": 1.33}, "of_which_the_images'_correction_in_r²SCAN_eV": 0.19, "formation_energy_at_the_chosen_site,_before_it_settles_eV": {"r²SCAN": 1.78, "HSE06": 1.77, "DD-PBE0": 2.48, "HISS": 2.74, "HSE06, relaxed": 1.85}}, {"charge": "+1", "starting_structures": "6, of which 6 gave electrons to the conduction band", "no_form": "r²SCAN found none here, and the hybrids weren't tried."}, {"charge": "0", "starting_structures": "31, of which 10 gave electrons to the conduction band and 1 trapped their charge elsewhere in the film", "trapped_electrons": {"of_the_highest_filled_level": "Sn with 4 O has 18% (and gains 0.74 e), Sn with 5 O has 10% (and gains 0.39 e)", "closest_of_those_metals": "Sn–Sn at 2.89 Å, against 3.94 in the perfect film"}, "film's_change": {"furthest_move": "O by 1.08 Å", "move_over_0.5_Å": "7 O and 2 Sn", "bonds_broken": "4 Sn–O", "bonds_made": "3 Sn–O"}, "atoms_within_3.5_Å_xyz": "Sn 0.76 0.26 0.96; Sn -0.60 1.20 -1.40; O -0.24 -1.59 1.36; O -1.90 -0.61 -1.26; O 2.16 -1.19 0.42; Sn -1.51 -2.08 -0.02; O 0.82 2.45 -0.67; O -0.52 0.80 2.51; O 0.18 -0.14 -2.79; O 0.41 -2.81 -1.36; O 2.53 1.15 1.62", "trapped_electrons'_Kohn–Sham_level_eV": {"r²SCAN": -0.41, "HSE06": -0.95, "DD-PBE0": -1.67, "HISS": -1.49, "HSE06, relaxed": -1.05}, "formation_energy_eV": {"r²SCAN": 3.08, "HSE06": 2.8, "DD-PBE0": 2.84, "HISS": 3.16, "HSE06, relaxed": 2.81}}], "level_(+2/0)_from_the_conduction_edge_eV": {"r²SCAN": 0.88, "HSE06": 0.78, "DD-PBE0": 0.45, "HISS": 0.53, "HSE06, relaxed": 0.74}, "stable_charge_at_the_conduction_edge,_before_any_hop": {"r²SCAN": "+2", "HSE06": "+2", "DD-PBE0": "+2", "HISS": "+2", "HSE06, relaxed": "+2"}, "those_methods_agree_on_it": true, "levels_with_every_charge_at_the_chosen_site_eV": {"(+2/0)": {"r²SCAN": 0.65, "HSE06": 0.51, "DD-PBE0": 0.18, "HISS": 0.21, "HSE06, relaxed": 0.48}}, "notes": ["At charge +2, the film doesn't go back once the defect is undone, but in r²SCAN stays 0.10 eV over where it began.", "At charge 0, r²SCAN's search found a way under 0.2 eV high on which it gives electrons to the conduction band.", "At charge 0, the film doesn't go back once the defect is undone, but in r²SCAN stays 0.20 eV over where it began."], "note_on_the_runs": "A run of rough relaxations has up to four, with the time of all and the steps of the longest.", "run_times": ["rough r²SCAN relaxations of a search, in our DFT code, 44 runs (155 to 156 atoms): 72 to 1,662 s each on 4 vCPUs (AMD EPYC, Intel Xeon).", "relaxations with a learned potential, and not DFT, 2 runs (155 atoms): 6 s each on one shared H100.", "r²SCAN relaxation and single point, in our DFT code, 6 runs (155 to 156 atoms): 135 to 398 s each on 8 vCPUs (AMD EPYC, Intel Xeon).", "single points in HSE06, DD-PBE0, HISS, with the search for lower states, in our DFT code, 4 runs (155 to 156 atoms): 43 to 70 s each on one H100.", "HSE06 relaxation and single point, in our DFT code, 4 runs (155 to 156 atoms): 19 to 27 s each on one H100.", "the molecule O₂ in each method, in our DFT code (2 atoms): 82 s on one H200.", "r²SCAN force constants by finite differences, in our DFT code (156 atoms): 219 s on 8 vCPUs (AMD EPYC).", "single points in r²SCAN, HSE06, DD-PBE0, HISS, with the search for lower states, in our DFT code (156 atoms): 4,102 s on 32 vCPUs (Intel Xeon).", "single points in HSE06, with the search for lower states, in our DFT code (156 atoms): 39 s on one H100."]}